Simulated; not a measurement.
{"formula": "Rb2CaH2Cl2", "space_group": "I4/mmm", "property": "spin–orbit splittings at the band edges", "method": {"name": "r²SCAN with spin–orbit coupling", "program": "dft", "known_error": "In our tests on 11 semiconductors with no atom heavier than tellurium, r²SCAN's split-off energies were typically 5% under the measured ones (in Carrier and Wei, arXiv:cond-mat/0403409), while its gaps are usually too narrow, and its spin splittings have had only one test against measurement (Sakano et al., arXiv:1205.3005)."}, "notes": ["The bands, and so the gap, were made self-consistent with spin–orbit coupling, with no atom moved.", "The crystal has an inversion, which with time reversal keeps every level twofold, so no band's spins are split.", "Coordinates of k are in the reciprocal axes of the conventional cell.", "The remaining notes are on the crystal's structure and ground state.", "The gap in r²SCAN+rVV10 is typically 20 to 30% too narrow, by our tests."], "structure": {"cell": {"a": 4.589, "c": 16.544}, "sites": [["Rb", "4e", 0, 0, 0.3625], ["Ca", "2a", 0, 0, 0], ["H", "4c", 0, 0.5, 0], ["Cl", "4e", 0, 0, 0.1647]], "relaxed_in": "r²SCAN+rVV10", "starting_structure": "a calculated one from the Alexandria database"}, "values": {"r²SCAN_gap_without_the_coupling_eV": 4.28, "r²SCAN_gap_with_the_coupling_eV": 4.28, "valence_top_at": "zone-boundary point k = (0.5, 0.5, 0)", "conduction_bottom_at": "zone-boundary point k = (0.5, 0.5, 0)", "valence_spin_splitting_meV": 0, "valence_spin_splitting_coefficient_α_eV_Å": 0, "conduction_spin_splitting_meV": 0, "conduction_spin_splitting_coefficient_α_eV_Å": 0}, "ground_state": {"method": "r²SCAN+rVV10", "program": "dft", "energy_above_hull_meV_per_atom": 58, "magnetic_order": "none"}, "notes_on_the_results": {"notes": ["Without the coupling, neither edge is a threefold level that lies clear of the other bands, so no split-off energy is given."]}, "run_times": {"this_property": ["r²SCAN single point, 2 runs (7 atoms): 5 s (75 k-points) and 7 s (243 k-points) on 4 vCPUs (Intel Xeon).", "r²SCAN single point with band energies, 2 runs (7 atoms, 75 k-points): 7 s (bands at 4 k-points) and 13 s (bands at 55 k-points) on 4 vCPUs (Intel Xeon).", "r²SCAN+SOC single point with band energies (7 atoms, 75 k-points, with a search for the band edges over many further k-points): 9 s on 16 vCPUs (Intel Xeon).", "Together these used 4.5 vCPU-minutes."]}}